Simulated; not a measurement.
{"material": "amorphous Ho₀.₈Ta₀.₂O₁.₇ on GaN", "family": "amorphous insulators on GaN and silicon carbide", "design": {"channel": "GaN", "host": "Ho", "guest": "Ta", "share": 0.2, "nitrogen": 0}, "what": "one periodic stack of amorphous Ho₀.₈Ta₀.₂O₁.₇ and GaN(0001), with two interfaces", "formula": "Ga120Ho32Ta8H18N120O77", "method": "Quenched from the melt with the learned potential PET-MAD, and partly relaxed in r²SCAN (our DFT code) with the channel's inner planes held. The barriers use this stack's line-up, HSE06 edges for the channel, and dielectric-dependent PBE0 edges for the vibrating glass. The channel is two mirrored halves, whose backs are capped with hydrogen and face each other across a gap.", "check_against_measurements": {"summary": "Barriers for holes were compared with 18 photoemission values from three groups, mostly of simple oxides on GaN. A change of insulator within one group's values was 0.63 eV off, against 1.03 eV for predicting no change, but among the metal oxides alone it was hardly better than predicting no change. Barriers for electrons failed the same check (1.6 eV off, no better than no change), and oxynitrides, the interface's own dipole and the other properties are unchecked.", "properties": {"barrier for holes": {"bar": "missed, with an error in a change of 0.63 eV, where 0.5 was allowed and predicting no change gives 1.03", "least_change_taken_as_resolved": "0.65 eV"}}, "failed": {"barrier for electrons": "an error in a change of 1.63 eV, against a bar of 0.50 and 1.60 for predicting no change"}}, "caveats": ["The learned potential treated Ho as Y. DFT has Ho with its 4f shell in the core, so the edges leave out any 4f levels.", "The hybrid's gaps of these glasses can miss those of real films by about 2 eV either way. Silica's is 9.9 eV against a measured 8.9 (Afanas'ev and Stesmans, 2000), and MgO's barriers on GaN are 2.3 eV for holes and 0.1 for electrons, against a measured 1.2 and 2.8 (Supardan and colleagues, 2019)."], "caution": "Some of these results are doubtful; see the notes after them.", "quench_ps": 13.8, "barriers_ev": {"electrons": 1.919, "holes": 0.788}, "r2scan_gap_at_one_k_point_ev": 1.931, "largest_force_left_ev_angstrom": 0.134, "structure_from_learned_potential": {"lattice_angstrom": [[9.567, 5.524, 0.0], [-9.567, 5.524, 0.0], [0.0, 0.0, 48.448]], "sites_fractional": [["Ga", 0.9984, 0.4985, 0.5715], ["Ga", 0.1747, 0.8357, 0.581], ["Ga", 0.9968, 0.9998, 0.58], ["Ga", 0.1655, 0.3319, 0.5782], ["Ga", 0.339, 0.6731, 0.5769], ["Ga", 0.3317, 0.1658, 0.581], ["Ga", 0.4942, 0.4972, 0.5784], ["Ga", 0.6637, 0.8249, 0.5778], ["Ga", 0.4998, 0.0016, 0.579], ["Ga", 0.6626, 0.336, 0.5788], ["Ga", 0.8305, 0.6653, 0.5778], ["Ga", 0.8236, 0.1629, 0.5819], ["N", 0.1668, 0.6671, 0.5658], ["N", 0.3329, 0.0001, 0.566], ["N", 0.1635, 0.1641, 0.566], ["N", 0.3298, 0.5017, 0.5652], ["N", 0.5037, 0.8383, 0.5648], ["N", 0.4948, 0.3312, 0.5656], ["N", 0.6636, 0.6594, 0.5642], ["N", 0.8312, 0.0001, 0.5667], ["N", 0.6644, 0.1695, 0.5662], ["N", 0.8322, 0.4991, 0.5648], ["N", 0.0036, 0.8341, 0.5676], ["N", 0.9939, 0.3281, 0.5666], ["Ga", 0.1683, 0.6689, 0.5246], ["Ga", 0.3335, 0.0007, 0.5259], ["Ga", 0.1667, 0.1655, 0.5259], ["Ga", 0.3334, 0.5001, 0.5251], ["Ga", 0.5014, 0.8351, 0.525], ["Ga", 0.4986, 0.3325, 0.5257], ["Ga", 0.6658, 0.6655, 0.5248], ["Ga", 0.8335, 0.0004, 0.5261], ["Ga", 0.6666, 0.1669, 0.5259], ["Ga", 0.8311, 0.4996, 0.5243], ["Ga", 0.0013, 0.8343, 0.5263], ["Ga", 0.9988, 0.33, 0.5251], ["N", 0.0, 0.5, 0.5123], ["N", 0.1667, 0.8333, 0.5123], ["N", 0.0, 0.0, 0.5123], ["N", 0.1667, 0.3333, 0.5123], ["N", 0.3333, 0.6667, 0.5123], ["N", 0.3333, 0.1667, 0.5123], ["N", 0.5, 0.5, 0.5123], ["N", 0.6667, 0.8333, 0.5123], ["N", 0.5, 0.0, 0.5123], ["N", 0.6667, 0.3333, 0.5123], ["N", 0.8333, 0.6667, 0.5123], ["N", 0.8333, 0.1667, 0.5123], ["Ga", 0.0, 0.5, 0.4719], ["Ga", 0.1667, 0.8333, 0.4719], ["Ga", 0.0, 0.0, 0.4719], ["Ga", 0.1667, 0.3333, 0.4719], ["Ga", 0.3333, 0.6667, 0.4719], ["Ga", 0.3333, 0.1667, 0.4719], ["Ga", 0.5, 0.5, 0.4719], ["Ga", 0.6667, 0.8333, 0.4719], ["Ga", 0.5, 0.0, 0.4719], ["Ga", 0.6667, 0.3333, 0.4719], ["Ga", 0.8333, 0.6667, 0.4719], ["Ga", 0.8333, 0.1667, 0.4719], ["N", 0.1667, 0.6667, 0.4587], ["N", 0.3333, 1.0, 0.4587], ["N", 0.1667, 0.1667, 0.4587], ["N", 0.3333, 0.5, 0.4587], ["N", 0.5, 0.8333, 0.4587], ["N", 0.5, 0.3333, 0.4587], ["N", 0.6667, 0.6667, 0.4587], ["N", 0.8333, 1.0, 0.4587], ["N", 0.6667, 0.1667, 0.4587], ["N", 0.8333, 0.5, 0.4587], ["N", 0.0, 0.8333, 0.4587], ["N", 1.0, 0.3333, 0.4587], ["Ga", 0.1667, 0.6667, 0.4183], ["Ga", 0.3333, 1.0, 0.4183], ["Ga", 0.1667, 0.1667, 0.4183], ["Ga", 0.3333, 0.5, 0.4183], ["Ga", 0.5, 0.8333, 0.4183], ["Ga", 0.5, 0.3333, 0.4183], ["Ga", 0.6667, 0.6667, 0.4183], ["Ga", 0.8333, 1.0, 0.4183], ["Ga", 0.6667, 0.1667, 0.4183], ["Ga", 0.8333, 0.5, 0.4183], ["Ga", 0.0, 0.8333, 0.4183], ["Ga", 1.0, 0.3333, 0.4183], ["N", 0.0, 0.5, 0.4051], ["N", 0.1667, 0.8333, 0.4051], ["N", 0.0, 0.0, 0.4051], ["N", 0.1667, 0.3333, 0.4051], ["N", 0.3333, 0.6667, 0.4051], ["N", 0.3333, 0.1667, 0.4051], ["N", 0.5, 0.5, 0.4051], ["N", 0.6667, 0.8333, 0.4051], ["N", 0.5, 0.0, 0.4051], ["N", 0.6667, 0.3333, 0.4051], ["N", 0.8333, 0.6667, 0.4051], ["N", 0.8333, 0.1667, 0.4051], ["Ga", 0.0, 0.5, 0.3647], ["Ga", 0.1667, 0.8333, 0.3647], ["Ga", 0.0, 0.0, 0.3647], ["Ga", 0.1667, 0.3333, 0.3647], ["Ga", 0.3333, 0.6667, 0.3647], ["Ga", 0.3333, 0.1667, 0.3647], ["Ga", 0.5, 0.5, 0.3647], ["Ga", 0.6667, 0.8333, 0.3647], ["Ga", 0.5, 0.0, 0.3647], ["Ga", 0.6667, 0.3333, 0.3647], ["Ga", 0.8333, 0.6667, 0.3647], ["Ga", 0.8333, 0.1667, 0.3647], ["N", 0.1667, 0.6667, 0.3515], ["N", 0.3333, 1.0, 0.3515], ["N", 0.1667, 0.1667, 0.3515], ["N", 0.3333, 0.5, 0.3515], ["N", 0.5, 0.8333, 0.3515], ["N", 0.5, 0.3333, 0.3515], ["N", 0.6667, 0.6667, 0.3515], ["N", 0.8333, 1.0, 0.3515], ["N", 0.6667, 0.1667, 0.3515], ["N", 0.8333, 0.5, 0.3515], ["N", 0.0, 0.8333, 0.3515], ["N", 1.0, 0.3333, 0.3515], ["H", 0.3333, 1.0, 0.3304], ["H", 0.1667, 0.1667, 0.3304], ["H", 0.3333, 0.5, 0.3304], ["H", 0.5, 0.8333, 0.3304], ["H", 0.6667, 0.6667, 0.3304], ["H", 0.6667, 0.1667, 0.3304], ["H", 0.8333, 0.5, 0.3304], ["H", 0.0, 0.8333, 0.3304], ["H", 1.0, 0.3333, 0.3304], ["Ga", 0.9979, 0.4985, 0.9987], ["Ga", 0.1657, 0.8345, 0.9994], ["Ga", 0.0049, 0.0068, 0.0002], ["Ga", 0.1685, 0.3347, 0.9989], ["Ga", 0.3334, 0.6657, 0.998], ["Ga", 0.3314, 0.1648, 0.0024], ["Ga", 0.501, 0.5018, 0.9982], ["Ga", 0.6674, 0.8342, 0.007], ["Ga", 0.5043, 0.0058, 0.0001], ["Ga", 0.6666, 0.3409, 0.9992], ["Ga", 0.8357, 0.6683, 0.0008], ["Ga", 0.838, 0.1697, 0.9994], ["N", 0.1659, 0.6677, 0.0123], ["N", 0.3343, 0.9975, 0.0137], ["N", 0.1675, 0.1698, 0.0144], ["N", 0.3355, 0.5011, 0.0125], ["N", 0.5007, 0.8364, 0.0128], ["N", 0.4992, 0.335, 0.0133], ["N", 0.6661, 0.6665, 0.0137], ["N", 0.8342, 0.0019, 0.0136], ["N", 0.6711, 0.173, 0.0122], ["N", 0.8341, 0.5022, 0.0137], ["N", 0.0015, 0.8375, 0.013], ["N", 0.0028, 0.3347, 0.0132], ["Ga", 0.1662, 0.6665, 0.0527], ["Ga", 0.333, 0.999, 0.0538], ["Ga", 0.1669, 0.1678, 0.054], ["Ga", 0.3335, 0.4998, 0.0528], ["Ga", 0.4977, 0.8333, 0.054], ["Ga", 0.5004, 0.334, 0.0534], ["Ga", 0.6662, 0.6644, 0.0543], ["Ga", 0.8353, 0.0022, 0.0544], ["Ga", 0.6678, 0.1682, 0.053], ["Ga", 0.834, 0.4998, 0.0535], ["Ga", 0.0008, 0.8341, 0.0534], ["Ga", 0.0012, 0.3342, 0.0532], ["N", 0.0, 0.5, 0.0668], ["N", 0.1667, 0.8333, 0.0668], ["N", 0.0, 0.0, 0.0668], ["N", 0.1667, 0.3333, 0.0668], ["N", 0.3333, 0.6667, 0.0668], ["N", 0.3333, 0.1667, 0.0668], ["N", 0.5, 0.5, 0.0668], ["N", 0.6667, 0.8333, 0.0668], ["N", 0.5, 0.0, 0.0668], ["N", 0.6667, 0.3333, 0.0668], ["N", 0.8333, 0.6667, 0.0668], ["N", 0.8333, 0.1667, 0.0668], ["Ga", 0.0, 0.5, 0.1072], ["Ga", 0.1667, 0.8333, 0.1072], ["Ga", 0.0, 0.0, 0.1072], ["Ga", 0.1667, 0.3333, 0.1072], ["Ga", 0.3333, 0.6667, 0.1072], ["Ga", 0.3333, 0.1667, 0.1072], ["Ga", 0.5, 0.5, 0.1072], ["Ga", 0.6667, 0.8333, 0.1072], ["Ga", 0.5, 0.0, 0.1072], ["Ga", 0.6667, 0.3333, 0.1072], ["Ga", 0.8333, 0.6667, 0.1072], ["Ga", 0.8333, 0.1667, 0.1072], ["N", 0.1667, 0.6667, 0.1204], ["N", 0.3333, 1.0, 0.1204], ["N", 0.1667, 0.1667, 0.1204], ["N", 0.3333, 0.5, 0.1204], ["N", 0.5, 0.8333, 0.1204], ["N", 0.5, 0.3333, 0.1204], ["N", 0.6667, 0.6667, 0.1204], ["N", 0.8333, 1.0, 0.1204], ["N", 0.6667, 0.1667, 0.1204], ["N", 0.8333, 0.5, 0.1204], ["N", 0.0, 0.8333, 0.1204], ["N", 1.0, 0.3333, 0.1204], ["Ga", 0.1667, 0.6667, 0.1608], ["Ga", 0.3333, 1.0, 0.1608], ["Ga", 0.1667, 0.1667, 0.1608], ["Ga", 0.3333, 0.5, 0.1608], ["Ga", 0.5, 0.8333, 0.1608], ["Ga", 0.5, 0.3333, 0.1608], ["Ga", 0.6667, 0.6667, 0.1608], ["Ga", 0.8333, 1.0, 0.1608], ["Ga", 0.6667, 0.1667, 0.1608], ["Ga", 0.8333, 0.5, 0.1608], ["Ga", 0.0, 0.8333, 0.1608], ["Ga", 1.0, 0.3333, 0.1608], ["N", 0.0, 0.5, 0.174], ["N", 0.1667, 0.8333, 0.174], ["N", 0.0, 0.0, 0.174], ["N", 0.1667, 0.3333, 0.174], ["N", 0.3333, 0.6667, 0.174], ["N", 0.3333, 0.1667, 0.174], ["N", 0.5, 0.5, 0.174], ["N", 0.6667, 0.8333, 0.174], ["N", 0.5, 0.0, 0.174], ["N", 0.6667, 0.3333, 0.174], ["N", 0.8333, 0.6667, 0.174], ["N", 0.8333, 0.1667, 0.174], ["Ga", 0.0, 0.5, 0.2144], ["Ga", 0.1667, 0.8333, 0.2144], ["Ga", 0.0, 0.0, 0.2144], ["Ga", 0.1667, 0.3333, 0.2144], ["Ga", 0.3333, 0.6667, 0.2144], ["Ga", 0.3333, 0.1667, 0.2144], ["Ga", 0.5, 0.5, 0.2144], ["Ga", 0.6667, 0.8333, 0.2144], ["Ga", 0.5, 0.0, 0.2144], ["Ga", 0.6667, 0.3333, 0.2144], ["Ga", 0.8333, 0.6667, 0.2144], ["Ga", 0.8333, 0.1667, 0.2144], ["N", 0.1667, 0.6667, 0.2276], ["N", 0.3333, 1.0, 0.2276], ["N", 0.1667, 0.1667, 0.2276], ["N", 0.3333, 0.5, 0.2276], ["N", 0.5, 0.8333, 0.2276], ["N", 0.5, 0.3333, 0.2276], ["N", 0.6667, 0.6667, 0.2276], ["N", 0.8333, 1.0, 0.2276], ["N", 0.6667, 0.1667, 0.2276], ["N", 0.8333, 0.5, 0.2276], ["N", 0.0, 0.8333, 0.2276], ["N", 1.0, 0.3333, 0.2276], ["H", 0.3333, 1.0, 0.2487], ["H", 0.1667, 0.1667, 0.2487], ["H", 0.3333, 0.5, 0.2487], ["H", 0.5, 0.8333, 0.2487], ["H", 0.6667, 0.6667, 0.2487], ["H", 0.6667, 0.1667, 0.2487], ["H", 0.8333, 0.5, 0.2487], ["H", 0.0, 0.8333, 0.2487], ["H", 1.0, 0.3333, 0.2487], ["O", 0.8062, 0.8312, 0.6719], ["O", 0.2935, 0.2082, 0.6797], ["Ho", 0.6101, 0.7483, 0.6981], ["O", 0.9065, 0.0159, 0.9139], ["Ho", 0.8256, 0.6729, 0.8734], ["O", 0.3586, 0.9785, 0.6704], ["O", 0.4069, 0.9902, 0.772], ["Ho", 0.751, 0.6491, 0.7609], ["O", 0.8338, 0.6505, 0.6153], ["O", 0.9304, 0.1554, 0.7131], ["Ta", 0.6888, 0.534, 0.9356], ["O", 0.6059, 0.3686, 0.6718], ["O", 0.6736, 0.3726, 0.9614], ["O", 0.4143, 0.1579, 0.7215], ["Ho", 0.0357, 0.0457, 0.8762], ["O", 0.9209, 0.6687, 0.7275], ["O", 0.1226, 0.3439, 0.6687], ["O", 0.8051, 0.054, 0.7819], ["O", 0.1703, 0.3142, 0.9609], ["Ho", 0.79, 0.465, 0.6988], ["Ho", 0.9404, 0.0527, 0.7529], ["O", 0.4152, 0.031, 0.8591], ["O", 0.8246, 0.6776, 0.9635], ["Ta", 0.3493, 0.0015, 0.9424], ["Ho", 0.659, 0.4448, 0.8111], ["O", 0.2402, 0.1889, 0.8553], ["Ho", 0.8664, 0.2366, 0.8088], ["O", 0.836, 0.5197, 0.9152], ["O", 0.1248, 0.9431, 0.7234], ["Ho", 0.6114, 0.1947, 0.6438], ["O", 0.9857, 0.4874, 0.9614], ["O", 0.1663, 0.8486, 0.9599], ["O", 0.2535, 0.0685, 0.8081], ["O", 0.5474, 0.8778, 0.6597], ["Ho", 0.4552, 0.3866, 0.7081], ["O", 0.8545, 0.1699, 0.9615], ["O", 0.3365, 0.6678, 0.9613], ["Ho", 0.5728, 0.2174, 0.7598], ["O", 0.0844, 0.9495, 0.6741], ["O", 0.1388, 0.1828, 0.7746], ["Ho", 0.1651, 0.1702, 0.6411], ["O", 0.7933, 0.2604, 0.6722], ["O", 0.4458, 0.7582, 0.7192], ["O", 0.1394, 0.7362, 0.7765], ["Ho", 0.2171, 0.8152, 0.8748], ["O", 0.9042, 0.6654, 0.674], ["Ho", 0.7954, 0.3042, 0.9374], ["O", 0.1619, 0.2085, 0.9118], ["O", 0.856, 0.5542, 0.7885], ["Ho", 0.3144, 0.5191, 0.6391], ["O", 0.6597, 0.3581, 0.6163], ["Ta", 0.276, 0.0484, 0.6956], ["Ta", 0.1953, 0.1978, 0.8189], ["Ho", 0.4613, 0.9842, 0.8201], ["O", 0.5438, 0.4145, 0.9107], ["O", 0.0562, 0.8716, 0.8944], ["O", 0.5906, 0.8794, 0.8222], ["Ho", 0.9508, 0.8552, 0.9348], ["O", 0.1913, 0.5768, 0.743], ["O", 0.9287, 0.8708, 0.7772], ["Ho", 0.4493, 0.6545, 0.8214], ["O", 0.6567, 0.657, 0.804], ["O", 0.521, 0.5002, 0.9604], ["O", 0.9646, 0.4002, 0.8388], ["Ho", 0.535, 0.2464, 0.8796], ["O", 0.3945, 0.637, 0.7809], ["O", 0.4708, 0.4904, 0.6161], ["O", 0.454, 0.5518, 0.6755], ["O", 0.9844, 0.9903, 0.6196], ["Ho", 0.3542, 0.7764, 0.7587], ["O", 0.7472, 0.7008, 0.9145], ["Ho", 0.9794, 0.5241, 0.7535], ["O", 0.7213, 0.2601, 0.8939], ["Ta", 0.3732, 0.8387, 0.6433], ["O", 0.1912, 0.821, 0.6196], ["O", 0.5656, 0.4043, 0.7674], ["O", 0.9995, 0.6605, 0.8543], ["O", 0.3069, 0.3955, 0.8126], ["O", 0.6479, 0.224, 0.8041], ["Ho", 0.1691, 0.6432, 0.9378], ["O", 0.3178, 0.14, 0.9649], ["Ho", 0.2326, 0.4196, 0.7689], ["O", 0.0242, 0.3999, 0.7831], ["Ho", 0.9418, 0.4406, 0.8808], ["O", 0.7855, 0.1426, 0.6192], ["O", 0.0015, 0.0261, 0.9629], ["Ho", 0.6464, 0.5326, 0.6404], ["O", 0.0067, 0.4647, 0.7045], ["Ta", 0.9343, 0.811, 0.7016], ["O", 0.1664, 0.3345, 0.6157], ["O", 0.5072, 0.0289, 0.9617], ["Ho", 0.7975, 0.8905, 0.8136], ["Ho", 0.0057, 0.8073, 0.6376], ["O", 0.6625, 0.7872, 0.6141], ["O", 0.3136, 0.8612, 0.9167], ["Ho", 0.7615, 0.9526, 0.6393], ["Ho", 0.0652, 0.6046, 0.8172], ["O", 0.4839, 0.9986, 0.6174], ["O", 0.2898, 0.7445, 0.8307], ["O", 0.7645, 0.351, 0.7362], ["O", 0.3593, 0.7039, 0.6147], ["Ta", 0.9594, 0.2939, 0.689], ["O", 0.3922, 0.1373, 0.9156], ["O", 0.3152, 0.1562, 0.6182], ["O", 0.9792, 0.3121, 0.915], ["O", 0.0001, 0.127, 0.8276], ["Ho", 0.1606, 0.9392, 0.7726], ["Ho", 0.2635, 0.5637, 0.7038], ["O", 0.6537, 0.5795, 0.7153], ["O", 0.6667, 0.4569, 0.8551], ["O", 0.2948, 0.4091, 0.7262], ["O", 0.2619, 0.6715, 0.6637], ["Ta", 0.0104, 0.1828, 0.9357], ["Ho", 0.3511, 0.3082, 0.9364], ["O", 0.8206, 0.852, 0.7252], ["O", 0.8607, 0.8605, 0.8537], ["O", 0.1475, 0.6081, 0.8939]]}, "structure_after_r2scan": {"lattice_angstrom": [[9.567, 5.524, 0.0], [-9.567, 5.524, 0.0], [0.0, 0.0, 48.448]], "sites_fractional": [["Ga", 0.9992, 0.4985, 0.5722], ["Ga", 0.1744, 0.8346, 0.5821], ["Ga", 0.9983, 0.0001, 0.5809], ["Ga", 0.1685, 0.333, 0.5795], ["Ga", 0.3399, 0.6723, 0.5773], ["Ga", 0.3323, 0.1647, 0.5807], ["Ga", 0.4989, 0.4972, 0.5786], ["Ga", 0.6654, 0.8275, 0.5792], ["Ga", 0.4991, 0.0011, 0.5791], ["Ga", 0.6638, 0.331, 0.5791], ["Ga", 0.8309, 0.6644, 0.5791], ["Ga", 0.8252, 0.1601, 0.5804], ["N", 0.1677, 0.667, 0.5661], ["N", 0.3314, 0.998, 0.566], ["N", 0.1639, 0.1648, 0.5664], ["N", 0.3332, 0.5015, 0.5657], ["N", 0.5043, 0.8379, 0.5651], ["N", 0.4977, 0.3303, 0.5657], ["N", 0.6662, 0.662, 0.565], ["N", 0.8337, 0.9984, 0.5663], ["N", 0.6649, 0.1667, 0.5656], ["N", 0.8322, 0.4984, 0.5653], ["N", 0.0037, 0.8333, 0.5684], ["N", 0.9971, 0.329, 0.5669], ["Ga", 0.1686, 0.6692, 0.525], ["Ga", 0.3331, 0.0002, 0.5261], ["Ga", 0.1663, 0.1657, 0.5262], ["Ga", 0.3336, 0.5, 0.5255], ["Ga", 0.5018, 0.8352, 0.5253], ["Ga", 0.4991, 0.3324, 0.5258], ["Ga", 0.6663, 0.6662, 0.5254], ["Ga", 0.8337, 0.9996, 0.5262], ["Ga", 0.6661, 0.1664, 0.5257], ["Ga", 0.831, 0.4997, 0.5248], ["Ga", 0.0013, 0.8342, 0.5268], ["Ga", 0.9995, 0.3303, 0.5254], ["N", 0.0, 0.5, 0.5123], ["N", 0.1667, 0.8333, 0.5123], ["N", 0.0, 0.0, 0.5123], ["N", 0.1667, 0.3333, 0.5123], ["N", 0.3333, 0.6667, 0.5123], ["N", 0.3333, 0.1667, 0.5123], ["N", 0.5, 0.5, 0.5123], ["N", 0.6667, 0.8333, 0.5123], ["N", 0.5, 0.0, 0.5123], ["N", 0.6667, 0.3333, 0.5123], ["N", 0.8333, 0.6667, 0.5123], ["N", 0.8333, 0.1667, 0.5123], ["Ga", 0.0, 0.5, 0.4719], ["Ga", 0.1667, 0.8333, 0.4719], ["Ga", 0.0, 0.0, 0.4719], ["Ga", 0.1667, 0.3333, 0.4719], ["Ga", 0.3333, 0.6667, 0.4719], ["Ga", 0.3333, 0.1667, 0.4719], ["Ga", 0.5, 0.5, 0.4719], ["Ga", 0.6667, 0.8333, 0.4719], ["Ga", 0.5, 0.0, 0.4719], ["Ga", 0.6667, 0.3333, 0.4719], ["Ga", 0.8333, 0.6667, 0.4719], ["Ga", 0.8333, 0.1667, 0.4719], ["N", 0.1667, 0.6667, 0.4587], ["N", 0.3333, 1.0, 0.4587], ["N", 0.1667, 0.1667, 0.4587], ["N", 0.3333, 0.5, 0.4587], ["N", 0.5, 0.8333, 0.4587], ["N", 0.5, 0.3333, 0.4587], ["N", 0.6667, 0.6667, 0.4587], ["N", 0.8333, 1.0, 0.4587], ["N", 0.6667, 0.1667, 0.4587], ["N", 0.8333, 0.5, 0.4587], ["N", 0.0, 0.8333, 0.4587], ["N", 1.0, 0.3333, 0.4587], ["Ga", 0.1667, 0.6667, 0.4183], ["Ga", 0.3333, 1.0, 0.4183], ["Ga", 0.1667, 0.1667, 0.4183], ["Ga", 0.3333, 0.5, 0.4183], ["Ga", 0.5, 0.8333, 0.4183], ["Ga", 0.5, 0.3333, 0.4183], ["Ga", 0.6667, 0.6667, 0.4183], ["Ga", 0.8333, 1.0, 0.4183], ["Ga", 0.6667, 0.1667, 0.4183], ["Ga", 0.8333, 0.5, 0.4183], ["Ga", 0.0, 0.8333, 0.4183], ["Ga", 1.0, 0.3333, 0.4183], ["N", 0.0, 0.5, 0.4051], ["N", 0.1667, 0.8333, 0.4051], ["N", 0.0, 0.0, 0.4051], ["N", 0.1667, 0.3333, 0.4051], ["N", 0.3333, 0.6667, 0.4051], ["N", 0.3333, 0.1667, 0.4051], ["N", 0.5, 0.5, 0.4051], ["N", 0.6667, 0.8333, 0.4051], ["N", 0.5, 0.0, 0.4051], ["N", 0.6667, 0.3333, 0.4051], ["N", 0.8333, 0.6667, 0.4051], ["N", 0.8333, 0.1667, 0.4051], ["Ga", 0.0, 0.5, 0.3647], ["Ga", 0.1667, 0.8333, 0.3647], ["Ga", 0.0, 0.0, 0.3647], ["Ga", 0.1667, 0.3333, 0.3647], ["Ga", 0.3333, 0.6667, 0.3647], ["Ga", 0.3333, 0.1667, 0.3647], ["Ga", 0.5, 0.5, 0.3647], ["Ga", 0.6667, 0.8333, 0.3647], ["Ga", 0.5, 0.0, 0.3647], ["Ga", 0.6667, 0.3333, 0.3647], ["Ga", 0.8333, 0.6667, 0.3647], ["Ga", 0.8333, 0.1667, 0.3647], ["N", 0.1667, 0.6667, 0.3515], ["N", 0.3333, 1.0, 0.3515], ["N", 0.1667, 0.1667, 0.3515], ["N", 0.3333, 0.5, 0.3515], ["N", 0.5, 0.8333, 0.3515], ["N", 0.5, 0.3333, 0.3515], ["N", 0.6667, 0.6667, 0.3515], ["N", 0.8333, 1.0, 0.3515], ["N", 0.6667, 0.1667, 0.3515], ["N", 0.8333, 0.5, 0.3515], ["N", 0.0, 0.8333, 0.3515], ["N", 1.0, 0.3333, 0.3515], ["H", 0.3333, 1.0, 0.3304], ["H", 0.1667, 0.1667, 0.3304], ["H", 0.3333, 0.5, 0.3304], ["H", 0.5, 0.8333, 0.3304], ["H", 0.6667, 0.6667, 0.3304], ["H", 0.6667, 0.1667, 0.3304], ["H", 0.8333, 0.5, 0.3304], ["H", 0.0, 0.8333, 0.3304], ["H", 1.0, 0.3333, 0.3304], ["Ga", 0.9984, 0.4987, 0.9989], ["Ga", 0.1654, 0.8339, 0.9994], ["Ga", 0.0041, 0.0059, 1.0], ["Ga", 0.1685, 0.3337, 0.9986], ["Ga", 0.3317, 0.6648, 0.9978], ["Ga", 0.3308, 0.1636, 0.0021], ["Ga", 0.5007, 0.5008, 0.998], ["Ga", 0.6669, 0.8336, 0.0066], ["Ga", 0.5036, 0.0047, 0.0], ["Ga", 0.6666, 0.3406, 0.9991], ["Ga", 0.8351, 0.6679, 0.0007], ["Ga", 0.8382, 0.1693, 0.9992], ["N", 0.1656, 0.6677, 0.0125], ["N", 0.334, 0.9969, 0.0138], ["N", 0.1673, 0.1689, 0.0143], ["N", 0.3354, 0.5006, 0.0122], ["N", 0.4999, 0.8352, 0.0127], ["N", 0.4988, 0.3341, 0.0131], ["N", 0.6656, 0.6659, 0.0135], ["N", 0.8339, 0.0014, 0.0135], ["N", 0.671, 0.1724, 0.012], ["N", 0.8338, 0.5019, 0.0137], ["N", 0.0013, 0.837, 0.013], ["N", 0.0033, 0.3343, 0.0131], ["Ga", 0.1661, 0.6666, 0.0527], ["Ga", 0.3328, 0.999, 0.0537], ["Ga", 0.1668, 0.1678, 0.0538], ["Ga", 0.3333, 0.4996, 0.0525], ["Ga", 0.4976, 0.8331, 0.0537], ["Ga", 0.5003, 0.3338, 0.0532], ["Ga", 0.6661, 0.6644, 0.0541], ["Ga", 0.8352, 0.0021, 0.0541], ["Ga", 0.6677, 0.1683, 0.0528], ["Ga", 0.8339, 0.4998, 0.0534], ["Ga", 0.0008, 0.834, 0.0532], ["Ga", 0.0013, 0.3342, 0.053], ["N", 0.0, 0.5, 0.0668], ["N", 0.1667, 0.8333, 0.0668], ["N", 0.0, 0.0, 0.0668], ["N", 0.1667, 0.3333, 0.0668], ["N", 0.3333, 0.6667, 0.0668], ["N", 0.3333, 0.1667, 0.0668], ["N", 0.5, 0.5, 0.0668], ["N", 0.6667, 0.8333, 0.0668], ["N", 0.5, 0.0, 0.0668], ["N", 0.6667, 0.3333, 0.0668], ["N", 0.8333, 0.6667, 0.0668], ["N", 0.8333, 0.1667, 0.0668], ["Ga", 0.0, 0.5, 0.1072], ["Ga", 0.1667, 0.8333, 0.1072], ["Ga", 0.0, 0.0, 0.1072], ["Ga", 0.1667, 0.3333, 0.1072], ["Ga", 0.3333, 0.6667, 0.1072], ["Ga", 0.3333, 0.1667, 0.1072], ["Ga", 0.5, 0.5, 0.1072], ["Ga", 0.6667, 0.8333, 0.1072], ["Ga", 0.5, 0.0, 0.1072], ["Ga", 0.6667, 0.3333, 0.1072], ["Ga", 0.8333, 0.6667, 0.1072], ["Ga", 0.8333, 0.1667, 0.1072], ["N", 0.1667, 0.6667, 0.1204], ["N", 0.3333, 1.0, 0.1204], ["N", 0.1667, 0.1667, 0.1204], ["N", 0.3333, 0.5, 0.1204], ["N", 0.5, 0.8333, 0.1204], ["N", 0.5, 0.3333, 0.1204], ["N", 0.6667, 0.6667, 0.1204], ["N", 0.8333, 1.0, 0.1204], ["N", 0.6667, 0.1667, 0.1204], ["N", 0.8333, 0.5, 0.1204], ["N", 0.0, 0.8333, 0.1204], ["N", 1.0, 0.3333, 0.1204], ["Ga", 0.1667, 0.6667, 0.1608], ["Ga", 0.3333, 1.0, 0.1608], ["Ga", 0.1667, 0.1667, 0.1608], ["Ga", 0.3333, 0.5, 0.1608], ["Ga", 0.5, 0.8333, 0.1608], ["Ga", 0.5, 0.3333, 0.1608], ["Ga", 0.6667, 0.6667, 0.1608], ["Ga", 0.8333, 1.0, 0.1608], ["Ga", 0.6667, 0.1667, 0.1608], ["Ga", 0.8333, 0.5, 0.1608], ["Ga", 0.0, 0.8333, 0.1608], ["Ga", 1.0, 0.3333, 0.1608], ["N", 0.0, 0.5, 0.174], ["N", 0.1667, 0.8333, 0.174], ["N", 0.0, 0.0, 0.174], ["N", 0.1667, 0.3333, 0.174], ["N", 0.3333, 0.6667, 0.174], ["N", 0.3333, 0.1667, 0.174], ["N", 0.5, 0.5, 0.174], ["N", 0.6667, 0.8333, 0.174], ["N", 0.5, 0.0, 0.174], ["N", 0.6667, 0.3333, 0.174], ["N", 0.8333, 0.6667, 0.174], ["N", 0.8333, 0.1667, 0.174], ["Ga", 0.0, 0.5, 0.2144], ["Ga", 0.1667, 0.8333, 0.2144], ["Ga", 0.0, 0.0, 0.2144], ["Ga", 0.1667, 0.3333, 0.2144], ["Ga", 0.3333, 0.6667, 0.2144], ["Ga", 0.3333, 0.1667, 0.2144], ["Ga", 0.5, 0.5, 0.2144], ["Ga", 0.6667, 0.8333, 0.2144], ["Ga", 0.5, 0.0, 0.2144], ["Ga", 0.6667, 0.3333, 0.2144], ["Ga", 0.8333, 0.6667, 0.2144], ["Ga", 0.8333, 0.1667, 0.2144], ["N", 0.1667, 0.6667, 0.2276], ["N", 0.3333, 1.0, 0.2276], ["N", 0.1667, 0.1667, 0.2276], ["N", 0.3333, 0.5, 0.2276], ["N", 0.5, 0.8333, 0.2276], ["N", 0.5, 0.3333, 0.2276], ["N", 0.6667, 0.6667, 0.2276], ["N", 0.8333, 1.0, 0.2276], ["N", 0.6667, 0.1667, 0.2276], ["N", 0.8333, 0.5, 0.2276], ["N", 0.0, 0.8333, 0.2276], ["N", 1.0, 0.3333, 0.2276], ["H", 0.3333, 1.0, 0.2487], ["H", 0.1667, 0.1667, 0.2487], ["H", 0.3333, 0.5, 0.2487], ["H", 0.5, 0.8333, 0.2487], ["H", 0.6667, 0.6667, 0.2487], ["H", 0.6667, 0.1667, 0.2487], ["H", 0.8333, 0.5, 0.2487], ["H", 0.0, 0.8333, 0.2487], ["H", 1.0, 0.3333, 0.2487], ["O", 0.8187, 0.8289, 0.6736], ["O", 0.3127, 0.2033, 0.6784], ["Ho", 0.6357, 0.7238, 0.7018], ["O", 0.9119, 0.0143, 0.9136], ["Ho", 0.839, 0.6766, 0.8738], ["O", 0.3467, 0.9528, 0.673], ["O", 0.4256, 0.978, 0.7737], ["Ho", 0.7708, 0.6239, 0.7668], ["O", 0.8337, 0.6455, 0.6167], ["O", 0.9916, 0.1788, 0.7196], ["Ta", 0.6884, 0.5327, 0.9353], ["O", 0.6445, 0.3513, 0.6733], ["O", 0.6744, 0.3714, 0.9613], ["O", 0.4264, 0.1552, 0.7225], ["Ho", 0.0441, 0.0443, 0.8767], ["O", 0.9473, 0.6682, 0.7294], ["O", 0.1604, 0.3491, 0.6716], ["O", 0.8251, 0.0427, 0.7826], ["O", 0.1719, 0.3101, 0.9609], ["Ho", 0.8113, 0.4709, 0.7028], ["Ho", 0.9626, 0.0372, 0.7549], ["O", 0.4391, 0.0342, 0.8593], ["O", 0.8235, 0.6778, 0.9635], ["Ta", 0.3476, 0.9963, 0.9421], ["Ho", 0.7317, 0.4116, 0.8172], ["O", 0.2519, 0.1767, 0.8564], ["Ho", 0.9019, 0.2287, 0.8084], ["O", 0.8415, 0.5212, 0.9158], ["O", 0.1391, 0.9431, 0.7256], ["Ho", 0.6478, 0.173, 0.6439], ["O", 0.9865, 0.4885, 0.9617], ["O", 0.164, 0.8456, 0.9599], ["O", 0.2677, 0.0624, 0.808], ["O", 0.5636, 0.9169, 0.6572], ["Ho", 0.473, 0.3727, 0.7058], ["O", 0.8569, 0.1711, 0.9615], ["O", 0.3272, 0.6656, 0.9613], ["Ho", 0.5937, 0.2094, 0.7632], ["O", 0.0935, 0.952, 0.676], ["O", 0.1489, 0.183, 0.7774], ["Ho", 0.1743, 0.1718, 0.6419], ["O", 0.8261, 0.1781, 0.6705], ["O", 0.4722, 0.7439, 0.7201], ["O", 0.1672, 0.7256, 0.7762], ["Ho", 0.2185, 0.8095, 0.8741], ["O", 0.9209, 0.6662, 0.6758], ["Ho", 0.8013, 0.3078, 0.9379], ["O", 0.1654, 0.2089, 0.9117], ["O", 0.8978, 0.5586, 0.7899], ["Ho", 0.3414, 0.5238, 0.6394], ["O", 0.6683, 0.338, 0.6169], ["Ta", 0.2852, 0.0442, 0.6967], ["Ta", 0.2133, 0.1915, 0.8197], ["Ho", 0.4777, 0.9621, 0.8224], ["O", 0.5442, 0.4115, 0.9108], ["O", 0.0563, 0.8656, 0.8949], ["O", 0.6009, 0.8529, 0.8238], ["Ho", 0.9502, 0.8525, 0.9347], ["O", 0.212, 0.5651, 0.7422], ["O", 0.9558, 0.8633, 0.7797], ["Ho", 0.4927, 0.628, 0.8203], ["O", 0.6867, 0.6623, 0.8046], ["O", 0.5207, 0.498, 0.9603], ["O", 0.9214, 0.3919, 0.8365], ["Ho", 0.5362, 0.2396, 0.8803], ["O", 0.408, 0.6269, 0.7828], ["O", 0.4902, 0.4894, 0.6163], ["O", 0.487, 0.5398, 0.6749], ["O", 0.99, 0.9932, 0.6208], ["Ho", 0.3779, 0.7669, 0.7591], ["O", 0.7491, 0.699, 0.9141], ["Ho", 0.0067, 0.5204, 0.7543], ["O", 0.7214, 0.258, 0.896], ["Ta", 0.3792, 0.8405, 0.6435], ["O", 0.1866, 0.8175, 0.6209], ["O", 0.6109, 0.3956, 0.7786], ["O", 0.0043, 0.6584, 0.8531], ["O", 0.3259, 0.3877, 0.8134], ["O", 0.6807, 0.1993, 0.8039], ["Ho", 0.163, 0.6425, 0.937], ["O", 0.3174, 0.1362, 0.9648], ["Ho", 0.2526, 0.4139, 0.7693], ["O", 0.0575, 0.4085, 0.7862], ["Ho", 0.9292, 0.4368, 0.8807], ["O", 0.7896, 0.1362, 0.6173], ["O", 0.9991, 0.0223, 0.9627], ["Ho", 0.6542, 0.4995, 0.6408], ["O", 0.0087, 0.4502, 0.7026], ["Ta", 0.9559, 0.8096, 0.7038], ["O", 0.1799, 0.3413, 0.6171], ["O", 0.5032, 0.0219, 0.9618], ["Ho", 0.815, 0.8867, 0.8142], ["Ho", 0.002, 0.8075, 0.6394], ["O", 0.669, 0.8027, 0.6156], ["O", 0.3108, 0.8561, 0.9164], ["Ho", 0.777, 0.9595, 0.6426], ["Ho", 0.0862, 0.6031, 0.8175], ["O", 0.4801, 0.0024, 0.6169], ["O", 0.2907, 0.7585, 0.8335], ["O", 0.7842, 0.3517, 0.7396], ["O", 0.3602, 0.7001, 0.615], ["Ta", 0.9894, 0.2819, 0.6907], ["O", 0.3922, 0.1352, 0.9157], ["O", 0.3129, 0.155, 0.6175], ["O", 0.9795, 0.3111, 0.9148], ["O", 0.0178, 0.1291, 0.8298], ["Ho", 0.184, 0.9254, 0.7738], ["Ho", 0.2915, 0.5551, 0.7042], ["O", 0.6701, 0.5563, 0.7189], ["O", 0.6861, 0.4528, 0.8576], ["O", 0.336, 0.4133, 0.7279], ["O", 0.3013, 0.6737, 0.6654], ["Ta", 0.0119, 0.1821, 0.9353], ["Ho", 0.3527, 0.3033, 0.9362], ["O", 0.837, 0.8429, 0.7268], ["O", 0.8718, 0.8621, 0.8547], ["O", 0.1376, 0.6018, 0.8933]]}, "definitions": "The barrier for holes is the channel's valence edge less the insulator's, and that for electrons is the insulator's conduction edge less the channel's. By our own rule, the glass's valence edge passes over one filled level for every 20 anions, which in oxides usually puts it 0.2 to 0.7 eV under the highest, and with nitrogen can put it further. Its conduction edge passes over up to as many empty levels that are spread over fewer than ten atoms.", "notes_on_the_results": {"known_limit": "Against 12 measured cases on GaN and SiC, ten of this method's conduction edges were within about 0.8 eV, as often high as low. MgO's was about 3 eV too low, and that of an oxide of Al and Ti 1.5 eV too high. So a change in the barrier for electrons between insulators was no better than predicting none. Where our DFT code holds a lanthanide's 4f shell in the core, it uses pslibrary's PAW files with an added f projector. That projector was set by agreement with VASP, so a repeat in VASP isn't wholly independent. "}, "run_times": ["r²SCAN and HSE06 on the channel's crystal in our DFT code (4 atoms): 11 s on 16 vCPUs (Intel Xeon).", "melt, quench and vibrations of the glass with PET-MAD, 6 runs (97 atoms): 1,754 to 2,064 s each on 4 vCPUs (AMD EPYC).", "r²SCAN relaxation of the glass in our DFT code, 6 runs (97 atoms): 87 to 272 s each on 16 vCPUs (AMD EPYC).", "levels of the glass in our DFT code, once with HSE06 and twice with dielectric-dependent PBE0, 6 runs (97 atoms): 202 to 281 s each on 16 vCPUs (AMD EPYC).", "melt and quench of the insulator on the channel with PET-MAD, 10 runs (285 atoms): 1,147 to 1,678 s each on 16 vCPUs (AMD EPYC).", "r²SCAN relaxation of the stack in our DFT code, 10 runs (375 atoms): 529 to 1,719 s each on 16 vCPUs (AMD EPYC, Intel Xeon)."]}